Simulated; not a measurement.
{"step": "SiHCl3* → SiHCl2* + Cl*", "face": "Cu(111)", "about": "Part of a network of reactions for the thermal atomic layer deposition of Cu on itself. The slab was cut from the crystal at rev-vdW-DF2's lattice (a = 3.608 Å), and is 6.2 Å thick, with its lowest 50% of atoms held. In rev-vdW-DF2's tests of this slab with Cl, CO and an adatom, a finer k-mesh than the energies' moved an energy of adsorption by up to 0.02 eV (1.4%), a wider cell (where the site was the same) by 0.03 eV (2.2%), and more held layers by 0.04 eV (3.0%), where the percentages are of those energies' mean size.", "method": "Plane-wave PAW DFT in our DFT code. rev-vdW-DF2 made the structures and vibrations, from starts that learned potentials proposed, and r²SCAN+rVV10, optB88-vdW and RPBE are single points on those structures. optB88-vdW is close kin to rev-vdW-DF2, so their agreement shows little, and RPBE has no dispersion, so it binds large fragments too weakly. A star marks what is adsorbed. Each fragment is alone in its cell on a clean face, where a film that grows is crowded and rough. Energies are electronic, with no zero-point energy unless they say so. The slab is Cu64, with its lowest 32 atoms held, in a cell of 0.90 nm² by 25 Å, with a dipole correction. Its k-mesh is 2×2 shifted for structures and 4×4 shifted for energies, which are extrapolated from a Gaussian smearing of 0.2 eV. Each energy had a search for lower electronic states. rev-vdW-DF2's also tested for a magnet, and the other methods have spin only where it found one. Wavenumbers are with the slab held still, so by the reduced mass the stretch of a bond to one of its atoms is too low, by up to about half where that atom is much the lighter. Reactants and products are each at their lowest found, and apart, from runs that aren't among those timed here. For a metal complex that any cycle doses, a whole silane, H2, O2, O3 and N2O, that is only among the forms in which it lands from the gas. Free molecules and solids were relaxed in rev-vdW-DF2 too, in cells and meshes of their own, and each method has one cutoff for them and the slab. Atoms count as bonded within 1.22 times the sum of their covalent radii plus 0.1 Å, and hollows of different stacking aren't told apart.", "search": "The learned potential PET-MAD began 18 scans and 40 guesses with the bonds half made, and refined the lowest, which it also tried at 24 other places. Another learned potential climbed from 32 copies of the lowest tops. DFT tried 2 of the lowest paths, and a lower one may exist. Moves between sites and conformers are taken to be faster than the step. One calculator jumped between all these structures, which is the likely cause of any warning on its trajectory's energy.", "known_errors": ["Against 15 barriers of small molecules on Ru, Rh, Ir and NiAl, derived from measurements (three are those of functionals that match molecular beams, one of them RPBE), the mean absolute error was 0.41 eV (46% of the mean size) in rev-vdW-DF2, 0.50 (55%) in r²SCAN+rVV10, 0.35 (39%) in optB88-vdW and 0.16 (18%) in RPBE. On average rev-vdW-DF2 put the 7 from the gas 0.56 eV (77%) too low, the 5 splittings on the surface 0.29 eV (31%) too low and the 3 recombinations 0.28 eV (22%) too high. In rev-vdW-DF2, 29 differences between them of over 0.2 eV (0.87 on average) were 58% off, and 86% had the right sign. So rev-vdW-DF2 missed our pass mark (0.2 eV and 25%, with differences under 50% off and 85% right in sign). RPBE met it. Trends between faces are barely tested. No measured case had a halogen, a precursor or a large ligand, or was on Mo or a silicide.", "A random 162 steps were searched again on PET-MAD alone, about three times as hard and from another seed. In rev-vdW-DF2 its top was over 0.1 eV lower (about 14% of a typical barrier) in 24, and that much higher in 11. Only 10 of the lower ones were converged saddles that lead to the products, and those were at most 0.5 eV lower.", "As a test of the program alone, VASP made r²SCAN+rVV10 single points on the same structures for 1099 steps of smaller fragments without spin. Its barriers differed from our DFT code's by a mean 0.004 eV (0.6% of their mean size), and by at most 0.03."], "outcome": "The top is a saddle that was converged on DFT's forces, with a negative curvature along its mode. DFT relaxations from its two sides gave the structures before and after it. Those could stop at 0.05 eV/Å, so either may be a shelf and no true minimum.", "top_above_the_reactants_eV": {"rev-vdW-DF2": 0.71, "r²SCAN+rVV10": 0.66, "optB88-vdW": 0.76, "RPBE": 1.17, "range": "0.51 eV, 62% of their mean size (0.10 eV without RPBE)"}, "top_above_the_free_molecule_eV": {"rev-vdW-DF2": 0.34, "r²SCAN+rVV10": 0.16, "optB88-vdW": 0.27, "RPBE": 1.49, "range": "1.33 eV, 235% of their mean size (0.18 eV without RPBE)", "signs": "agree"}, "reaction_energy_eV": {"rev-vdW-DF2": -0.55, "r²SCAN+rVV10": -0.94, "optB88-vdW": -0.4, "RPBE": -0.12, "range": "0.82 eV, 163% of their mean size (0.54 eV without RPBE)", "signs": "agree"}, "rates": {"about": "By transition-state theory, at kT/h over the highest in free energy of the top and the two sides, with no tunnelling, diffusion or count of equivalent paths. Where two fragments meet, a constant is per site, and is to be multiplied by both coverages. The adsorbate's atoms vibrate harmonically on a rigid slab, with imaginary modes and those under 50 cm⁻¹ raised to that, which understates the entropy of what is loosely bound.", "°C": [200, 300, 400], "forward": {"rev-vdW-DF2_zero_point_change_to_the_top_eV": -0.03, "rev-vdW-DF2_prefactor_over_the_top_at_300_°C_per_s": "3.5e+12", "log10_rate_constant_per_s": {"rev-vdW-DF2": [5.2, 6.5, 7.5], "r²SCAN+rVV10": [5.8, 7.0, 7.9], "optB88-vdW": [4.7, 6.1, 7.1], "RPBE": [0.4, 2.6, 4.1], "range": [5.4, 4.4, 3.8], "range_without_RPBE": [1.1, 0.9, 0.8]}}, "backward": {"rev-vdW-DF2_zero_point_change_to_the_top_eV": 0.02, "rev-vdW-DF2_prefactor_over_the_top_at_300_°C_per_s": "7.7e+12", "log10_rate_constant_per_s": {"rev-vdW-DF2": [-0.9, 1.6, 3.3], "r²SCAN+rVV10": [-4.4, -1.4, 0.8], "optB88-vdW": [0.2, 2.4, 4.0], "RPBE": [-1.1, 1.4, 3.1], "range": [4.6, 3.8, 3.2], "range_without_RPBE": [4.6, 3.8, 3.2]}}, "from_the_gas": {"about": "Of an ideal gas that is trapped at every collision, and then either leaves or takes this step, on 15 sites a nm².", "collisions_per_site_and_s_at_10_Pa": [6900.0, 6300.0, 5800.0], "log10_chance_per_collision": {"rev-vdW-DF2": [-7.3, -6.5, -5.9], "r²SCAN+rVV10": [-5.3, -4.8, -4.5], "optB88-vdW": [-6.6, -5.9, -5.3], "RPBE": [-19.6, -16.6, -14.5], "range": [14.3, 11.8, 10.0], "range_without_RPBE": [2.0, 1.7, 1.4]}}}, "in_rev-vdW-DF2": {"apart": {"SiHCl3*": "no bond to the slab", "Cl*": "Cl to 3 Cu", "SiHCl2*": "Si to 2 Cu; H to 1 Cu"}, "along_the_path": {"before": {"eV_against_the_top_on_the_structures_mesh": -0.64, "parting_Si2–Cl5_Å": 2.05, "bonded": "no bond to the slab"}, "top": {"eV_against_the_top_on_the_structures_mesh": 0.0, "parting_Si2–Cl5_Å": 2.14, "bonded": "Cl to 1 Cu (×3); Si to 1 Cu"}, "after": {"eV_against_the_top_on_the_structures_mesh": -1.22, "parting_Si2–Cl5_Å": 3.81, "bonded": "Si to 3 Cu; Cl to 3 Cu"}}, "at_the_top": {"bonds_to_the_slab_Å": {"Cl1–Cu(s)": [2.63], "Si2–Cu(s)": [2.79], "Cl4–Cu(s)": [2.64], "Cl5–Cu(s)": [2.63]}, "own_bonds_Å": {"Cl1–Si2": 2.14, "Si2–H3": 1.48, "Si2–Cl4": 2.14, "Si2–Cl5": 2.14}, "bader_charge_e": -0.26, "bader_charges_e": {"Cl1": -0.69, "Si2": 2.43, "H3": -0.62, "Cl4": -0.69, "Cl5": -0.69}, "work_function_eV": {"clean": 5.02, "with_it": 4.8}, "d_band_centre_of_the_bonded_atoms_when_clean_eV": -2.44, "largest_move_of_a_slab_atom_Å": 0.05, "wavenumbers_cm-1": "157i 29 31 32 69 71 100 101 149 312 452 456 834 838 2178", "structure_Å": "Cl1 0.00 0.00 2.64; Si2 1.01 -1.88 2.84; H3 1.00 -1.88 4.32; Cl4 3.13 -1.94 2.64; Cl5 -0.11 -3.69 2.64; Cu(s) -0.24 0.34 0.04; Cu(s) 1.03 -1.88 0.05; Cu(s) 3.59 -1.87 0.04; Cu(s) -0.24 -4.08 0.04"}}, "notes": ["SiHCl3* is taken as it lands from the gas, with no full bond from its Si to the slab. A form with one may be much lower, and may be the one in which it lands on another face.", "In RPBE the reactant lies above the free molecule at this structure, so that method's rates here mean little."], "run_times": ["a search for a fragment's poses with the learned potential PET-MAD (69 atoms): 400 s on 16 vCPUs (AMD EPYC).", "a search for a step's saddles with the learned potential PET-MAD (69 atoms): 1,665 s on 16 vCPUs (AMD EPYC).", "rev-vdW-DF2 search for a saddle and its ends in our DFT code, with the learned potential PET-MAD choosing the steps, 2 runs (69 atoms): 409 to 686 s each on 16 vCPUs (AMD EPYC, Intel Xeon).", "rev-vdW-DF2 relaxation of a slab in our DFT code (64 atoms): 33 s on 16 vCPUs (AMD EPYC).", "rev-vdW-DF2 single point on a slab in our DFT code, with a search for lower electronic states, 3 runs (64 to 69 atoms): 22 to 367 s each on 16 vCPUs (AMD EPYC).", "r²SCAN+rVV10 single point on a slab in our DFT code, with a search for lower electronic states, 2 runs (64 to 69 atoms): 210 to 294 s each on 16 vCPUs (AMD EPYC).", "optB88-vdW single point on a slab in our DFT code, with a search for lower electronic states, 2 runs (64 to 69 atoms): 73 to 91 s each on 16 vCPUs (AMD EPYC, Intel Xeon).", "RPBE single point on a slab in our DFT code, with a search for lower electronic states, 2 runs (64 to 69 atoms): 44 to 50 s each on 16 vCPUs (AMD EPYC).", "searches for saddles and their ends with a learned potential, and not DFT (69 atoms): 19 s on one shared H100.", "rev-vdW-DF2 force constants of an adsorbate by finite differences in our DFT code (69 atoms): 392 s on 16 vCPUs (AMD EPYC)."]}